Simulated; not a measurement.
{"formula": "BPO4", "space_group": "I-4", "property": "surface energy and band edges", "of": {"face": "(1 1 2)", "terminations": ["half a plane of O, with 2 O at 0.53 Å and BP at 0.84 Å beneath it as cut", "half a plane of O, with BP at 1.47 Å beneath it as cut"]}, "method": {"name": "r²SCAN on a slab, with HSE06 for the band edges that are marked so", "program": "dft", "known_error": "In our tests on ten faces, ionisation energies were on average 0.4 eV off in HSE06 and 0.8 in r²SCAN, and up to 1.1 and 1.7 too low (MgO), and seven faces' affinities 0.3 and 0.4 eV off on average, and up to 0.9 and 1.2; the surface energy is untested."}, "notes": ["The cut parts groups that share a corner in the crystal, and leaves the bridging O on only one of them. Such a face may bond again in a way that wasn't found, and lie much lower.", "The band edges are the crystal's own, and leave out the face's states in the gap, which either side may hold.", "The cut leaves half of one plane on each side, and a face that ends in a whole plane can have very different values.", "The cut breaks 7.2 B–O (1.46 Å) bonds per nm², for the two new faces together.", "The slab's two sides differ, so its energy and stress are their means, and any pair of numbers is in the order of the terminations.", "The slab is bare and stoichiometric. A learned potential (PET-OMat) chose its cut and starting positions, from which r²SCAN relaxed it, with its middle held. A reconstruction may have been missed.", "The remaining notes are on the crystal's structure and ground state.", "The gap in r²SCAN is typically 20 to 30% too narrow, by our tests."], "caution": "Some of these results are doubtful; see the notes after them.", "values": {"mean_surface_energy_J_per_m2": 0.9, "ionisation_energy_eV": [10.52, 11.34], "electron_affinity_eV": [2.25, 3.08], "ionisation_energy_hse06_eV": [11.45, 12.29], "electron_affinity_hse06_eV": [1.93, 2.77], "filled_surface_states_above_valence_top_eV": 1.71, "mean_tensile_surface_stress_averaged_over_directions_N_per_m": 0.0, "outer_atoms_move_out_from_slab_middle_A": [{"O": 0.02}, {"O": 0.13}]}, "structure": {"cell": {"a": 4.351, "c": 6.66}, "sites": [["B", "2a", 0, 0, 0], ["P", "2c", 0, 0.5, 0.25], ["O", "8g", 0.1387, 0.2414, 0.1231]], "relaxed_in": "r²SCAN", "starting_structure": "a measured one from the Crystallography Open Database", "slab": {"atoms": 48, "thickness_A": 18.1, "surface_cell": {"a": 4.53, "b": 6.15, "gamma": 90.0}}}, "ground_state": {"method": "r²SCAN", "program": "dft", "energy_above_hull_meV_per_atom": 0, "magnetic_order": "none"}, "notes_on_the_results": {"notes": ["The face's states suggest that broken B–O bonds are left dangling, and a face that rebonds can have a far lower energy and other band edges.", "The gap is wider than any in our tests, so the band edges may be off by more than in those."]}, "run_times": {"this_property": ["The learned potential PET-OMat, first guess at the structure, which DFT may not use (6 atoms): 16 s on 4 vCPUs (AMD EPYC).", "The learned potential PET-OMat, screening and relaxations of candidate slabs, 4 runs (at most 128 atoms): from 1.9 min (1 face) to 6.6 min (12 faces) on 16 vCPUs (AMD EPYC), summing to 14 min.", "r²SCAN relaxation in a fixed cell (30 atoms, 12 k-points, cell with vacuum, 7 steps): 3 s on one H100 GPU.", "r²SCAN relaxation in a fixed cell, 3 runs (12 k-points, cell with vacuum): from 18 s (30 atoms, 6 steps) to 28 s (48 atoms, 6 steps) on 16 vCPUs (AMD EPYC), summing to 70 s.", "r²SCAN single point, 7 runs: from 4 s (6 atoms, 240 k-points) to 21 s (30 atoms, 6 k-points, cell with vacuum) on 4 vCPUs, summing to 74 s.", "r²SCAN single point, 10 runs: from 13 s (30 atoms, 20 k-points, cell with vacuum) to 2.9 min (72 atoms, 78 k-points, cell with vacuum) on 16 vCPUs, summing to 9.9 min.", "r²SCAN single point with band energies, 2 runs (48 atoms, 20 k-points, cell with vacuum): 50 s (bands at 26 k-points) and 58 s (bands at 29 k-points) on 16 vCPUs (AMD EPYC).", "r²SCAN single point with band energies, 2 runs (6 atoms, bands at 1 k-point): 6 s (75 k-points) and 6 s (5×5×5 k-mesh) on 4 vCPUs (AMD EPYC).", "HSE06 single point with band energies (6 atoms, 75 k-points, bands at 4 k-points): 8 s on 16 vCPUs (AMD EPYC).", "HSE06 single point, 2 runs (30 atoms, 6 k-points, cell with vacuum): 1.7 to 2.2 min each on 16 vCPUs (AMD EPYC).", "Together these used 8.3 vCPU-hours and 3 s of an H100.", "These runs were for 4 cuts of its faces together."]}}